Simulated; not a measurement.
{"series": "the step H in the O vacancy → the vacancy + H on a nearby anion, in a cell of charge +1, at the O vacancy of amorphous HfO₂ in a stack of amorphous HfO₂ on amorphous InGaZnO₄, by its depth at interface 2, amorphous InGaZnO₄ over amorphous HfO₂", "what_changes": "its depth, and with it the local bonds and strain, which differ from site to site", "about": "These values are gathered from the members' own records, and the series may have further members that aren't given here. A pair of members is compared in the methods that have both. The methods disagree on it if two put it in opposite orders, each by more than any stated margin, and it's otherwise too close to tell if one is within that margin. Signs are counted likewise. A percentage is null where the mean size is within the margin. Agreement between methods doesn't show that they're right.", "quantities": [{"quantity": "the barrier from the start, in eV", "methods_and_checks": ["Plane-wave PAW DFT, with waves that fade out about a cutoff of 510 eV and end at 561, the one k-point (¼, ¼, ¼) and 0.01 eV of Gaussian smearing. A learned potential proposed each route, and r²SCAN and HSE06 each relaxed its ends and its elastic band, unless a member's note says otherwise. The other hybrids are single points on HSE06's path, and the other functionals on r²SCAN's. Each member has its own lowest route, so the partner atoms can differ, as well as what the series changes. A route has a start and an end. Each is this route's own local minimum, with the reactants or the products side by side, and their lowest form can lie well under it. Against 10 measured activation energies of H₂'s reaction with dangling bonds and of the H's loss, with zero-point terms, HSE06 was 0.35 eV off on average (16% of their size). That missed our marks, but beat predicting no change between like cases. The others' mean misses were: HISS 0.36 eV (17%), r²SCAN 0.39 eV (18%). At the Si and Ge of a channel, its barriers counted from H₂ in the gas were on average 0.33 eV too low (21%), and its energies to free an H atom 0.48 eV too high (18%). Some of the measured barriers count from H₂ dissolved in the oxide, which could move that first error by 0.1 eV (6%) either way. Those are all in Si, SiGe, SiC or SiO₂, and no other material's, passivant's or step's energy was checked."], "members": [{"member": "at a depth of -0.1 Å (O125, which was bonded to two Hf, one In and one Zn)", "note": "In r²SCAN the program warned that an end may lie above its minimum, which would make the barrier from it too low. In r²SCAN another route's end, with the products placed otherwise, lies 0.83 eV under this one's, so the barrier from there is that much higher. The two paths differ in whether O106–Hf162 and Zn43–O181 change, so some of the functionals' spread may come from that.", "HSE06": 1.28, "HISS": 1.43, "r²SCAN": 1.28}, {"member": "at a depth of 0.7 Å (O204, which was bonded to two Hf and one Zn)", "HSE06": 1.93, "HISS": 2.09, "r²SCAN": 1.93}, {"member": "at a depth of 1.5 Å (O111, which was bonded to three Hf and one In)", "note": "The two paths differ in whether Ga10–O107 changes, so some of the functionals' spread may come from that.", "HSE06": 1.08, "HISS": 1.27, "r²SCAN": 1.03}, {"member": "at a depth of 5.6 Å (O194, which was bonded to four Hf)", "note": "In HSE06 and r²SCAN an atom over 5 Å away moves by over 0.4 Å between the ends, so the energies may include a change in the stack itself. The two paths differ in whether Zn51–O95, O92–Hf180, O99–Hf162 and O128–Hf172 change, so some of the functionals' spread may come from that.", "r²SCAN": 2.34}], "agreement": {"margin": 0.05, "all methods": {"on_each_member's_sign": {"agree": 3, "disagree": 0}, "on_each_pair's_order": {"agree": 3, "disagree": 0}}, "HSE06 against r²SCAN": {"on_each_member's_sign": {"agree": 3, "disagree": 0}, "on_each_pair's_order": {"agree": 3, "disagree": 0}, "mean_difference": 0.0167, "mean_absolute_difference_as_percent_of_the_mean_size": 1.2, "mean_absolute_difference_in_changes_between_members_as_percent_of_their_mean_size": 5.6}, "HISS against r²SCAN": {"on_each_member's_sign": {"agree": 3, "disagree": 0}, "on_each_pair's_order": {"agree": 3, "disagree": 0}, "mean_difference": 0.183, "mean_absolute_difference_as_percent_of_the_mean_size": 13.0, "mean_absolute_difference_in_changes_between_members_as_percent_of_their_mean_size": 10.0}}}, {"quantity": "the reverse barrier, in eV", "methods_and_checks": ["Plane-wave PAW DFT, with waves that fade out about a cutoff of 510 eV and end at 561, the one k-point (¼, ¼, ¼) and 0.01 eV of Gaussian smearing. A learned potential proposed each route, and r²SCAN and HSE06 each relaxed its ends and its elastic band, unless a member's note says otherwise. The other hybrids are single points on HSE06's path, and the other functionals on r²SCAN's. Each member has its own lowest route, so the partner atoms can differ, as well as what the series changes. A route has a start and an end. Each is this route's own local minimum, with the reactants or the products side by side, and their lowest form can lie well under it. Against 10 measured activation energies of H₂'s reaction with dangling bonds and of the H's loss, with zero-point terms, HSE06 was 0.35 eV off on average (16% of their size). That missed our marks, but beat predicting no change between like cases. The others' mean misses were: HISS 0.36 eV (17%), r²SCAN 0.39 eV (18%). At the Si and Ge of a channel, its barriers counted from H₂ in the gas were on average 0.33 eV too low (21%), and its energies to free an H atom 0.48 eV too high (18%). Some of the measured barriers count from H₂ dissolved in the oxide, which could move that first error by 0.1 eV (6%) either way. Those are all in Si, SiGe, SiC or SiO₂, and no other material's, passivant's or step's energy was checked."], "members": [{"member": "at a depth of -0.1 Å (O125, which was bonded to two Hf, one In and one Zn)", "note": "In r²SCAN the program warned that an end may lie above its minimum, which would make the barrier from it too low. In r²SCAN another route's end, with the products placed otherwise, lies 0.83 eV under this one's, so the barrier from there is that much higher. The two paths differ in whether O106–Hf162 and Zn43–O181 change, so some of the functionals' spread may come from that.", "HSE06": 0.4, "HISS": 0.42, "r²SCAN": 0.27}, {"member": "at a depth of 0.7 Å (O204, which was bonded to two Hf and one Zn)", "HSE06": 0.51, "HISS": 0.56, "r²SCAN": 0.43}, {"member": "at a depth of 1.5 Å (O111, which was bonded to three Hf and one In)", "note": "The two paths differ in whether Ga10–O107 changes, so some of the functionals' spread may come from that.", "HSE06": 0.92, "HISS": 1.0, "r²SCAN": 0.79}], "agreement": {"margin": 0.05, "all methods": {"on_each_member's_sign": {"agree": 3, "disagree": 0}, "on_each_pair's_order": {"agree": 3, "disagree": 0}}, "HISS against HSE06": {"on_each_member's_sign": {"agree": 3, "disagree": 0}, "on_each_pair's_order": {"agree": 3, "disagree": 0}, "mean_difference": 0.05, "mean_absolute_difference_as_percent_of_the_mean_size": 8.2, "mean_absolute_difference_in_changes_between_members_as_percent_of_their_mean_size": 11.5}, "r²SCAN against HSE06": {"on_each_member's_sign": {"agree": 3, "disagree": 0}, "on_each_pair's_order": {"agree": 3, "disagree": 0}, "mean_difference": -0.113, "mean_absolute_difference_as_percent_of_the_mean_size": 18.6, "mean_absolute_difference_in_changes_between_members_as_percent_of_their_mean_size": 9.6}}}, {"quantity": "the reaction energy, in eV", "methods_and_checks": ["Plane-wave PAW DFT, with waves that fade out about a cutoff of 510 eV and end at 561, the one k-point (¼, ¼, ¼) and 0.01 eV of Gaussian smearing. A learned potential proposed each route, and r²SCAN and HSE06 each relaxed its ends and its elastic band, unless a member's note says otherwise. The other hybrids are single points on HSE06's path, and the other functionals on r²SCAN's. Each member has its own lowest route, so the partner atoms can differ, as well as what the series changes. A route has a start and an end. Each is this route's own local minimum, with the reactants or the products side by side, and their lowest form can lie well under it. Against 10 measured activation energies of H₂'s reaction with dangling bonds and of the H's loss, with zero-point terms, HSE06 was 0.35 eV off on average (16% of their size). That missed our marks, but beat predicting no change between like cases. The others' mean misses were: HISS 0.36 eV (17%), r²SCAN 0.39 eV (18%). At the Si and Ge of a channel, its barriers counted from H₂ in the gas were on average 0.33 eV too low (21%), and its energies to free an H atom 0.48 eV too high (18%). Some of the measured barriers count from H₂ dissolved in the oxide, which could move that first error by 0.1 eV (6%) either way. Those are all in Si, SiGe, SiC or SiO₂, and no other material's, passivant's or step's energy was checked."], "members": [{"member": "at a depth of -0.1 Å (O125, which was bonded to two Hf, one In and one Zn)", "note": "In r²SCAN the program warned that an end may lie above its minimum, which would make the barrier from it too low. In r²SCAN another route's end, with the products placed otherwise, lies 0.83 eV under this one's, so the barrier from there is that much higher. The two paths differ in whether O106–Hf162 and Zn43–O181 change, so some of the functionals' spread may come from that.", "HSE06": 0.88, "HISS": 1.01, "r²SCAN": 1.0}, {"member": "at a depth of 0.7 Å (O204, which was bonded to two Hf and one Zn)", "HSE06": 1.42, "HISS": 1.52, "r²SCAN": 1.5}, {"member": "at a depth of 1.5 Å (O111, which was bonded to three Hf and one In)", "note": "The two paths differ in whether Ga10–O107 changes, so some of the functionals' spread may come from that.", "HSE06": 0.16, "HISS": 0.27, "r²SCAN": 0.24}], "agreement": {"margin": 0.05, "all methods": {"on_each_member's_sign": {"agree": 3, "disagree": 0}, "on_each_pair's_order": {"agree": 3, "disagree": 0}}, "HISS against HSE06": {"on_each_member's_sign": {"agree": 3, "disagree": 0}, "on_each_pair's_order": {"agree": 3, "disagree": 0}, "mean_difference": 0.113, "mean_absolute_difference_as_percent_of_the_mean_size": 13.8, "mean_absolute_difference_in_changes_between_members_as_percent_of_their_mean_size": 2.4}, "r²SCAN against HSE06": {"on_each_member's_sign": {"agree": 3, "disagree": 0}, "on_each_pair's_order": {"agree": 3, "disagree": 0}, "mean_difference": 0.0933, "mean_absolute_difference_as_percent_of_the_mean_size": 11.4, "mean_absolute_difference_in_changes_between_members_as_percent_of_their_mean_size": 3.2}}}]}